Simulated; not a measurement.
{"formula": "Ti3Ir", "space_group": "Pm-3n", "property": "relaxed structure and ground state", "method": {"name": "BEEF-vdW", "program": "VASP 6.6.1", "in_general": "The crystal is relaxed with density functional theory in VASP, a plane-wave PAW code, using BEEF-vdW, a nonlocal van der Waals functional that was trained on molecules, solids and surfaces, with spin. DFT starts from a learned potential's guess (PET-MAD or PET-OMat) where that lies near the starting structure, and from the starting structure too where the guess goes far. A few collinear magnetic orders are tried wherever a moment survives, and the relaxation keeps the starting symmetry unless such an order lowers it. All this is at 0 K, for perfectly ordered crystals, without zero-point energy, spin–orbit coupling or a Hubbard U. VASP gives the energies, forces and stresses, and our own optimiser moves the atoms and the cell, with the stress corrected for the finite cutoff."}, "structure": {"cell": {"a": 5.018}, "sites": [["Ti", "6c", 0.25, 0, 0.5], ["Ir", "2a", 0, 0, 0]], "relaxed_in": "BEEF-vdW", "starting_structure": "a measured one from the Crystallography Open Database", "before_relaxation": {"space_group": "Pm-3n", "cell": {"a": 5.009}, "sites": [["Ti", "6c", 0.25, 0, 0.5], ["Ir", "2a", 0, 0, 0]]}}, "values": {"volume_Å3_per_atom": 15.8, "density_g_per_cm3": 8.82, "formation_energy_eV_per_atom": -0.554, "band_gap_eV": 0.0, "magnetic_order": "none"}, "measured": ["Measured at an unlisted temperature: a = 5.009 Å (Eremenko et al., Soviet Powder Metallurgy and Metal Ceramics 5, 487, 1966; COD 1537950). The relaxed volume is 0.5% larger."], "notes_on_the_results": {"notes": ["Relaxed Ti₃Ir: space group Pm-3n, 8 atoms in the primitive cell, 15.80 Å³ per atom, 8.82 g/cm³", "Neighbours: Ti has 10 Ti (2 at 2.51 and 8 at 3.07 Å) and 4 Ir at 2.81 Å. Ir has 12 Ti at 2.81 Å [icosahedron].", "Formation energy: −0.554 eV per atom, from hcp Ti (space group P6_3/mmc) and fcc Ir (space group Fm-3m).", "Magnetism: no moments. No lower state came from starting with parallel or opposed spins.", "Band gap (BEEF-vdW): none, so it is a metal. The density of states at the Fermi level, averaged over about 0.1 eV, is 1.54 per eV per atom."]}, "run_times": {"this_calculation": ["VASP, BEEF-vdW single point, 8 runs (8 atoms): from 34 s (500 k-points) to 2.4 min (256 k-points, spin-polarised, light settings) on 16 vCPUs, summing to 10 min.", "VASP, BEEF-vdW single point (16 atoms, 128 k-points, spin-polarised, light settings): 8.7 min on 32 vCPUs (AMD EPYC).", "The learned potential PET-OMat, finite-difference Hessian to precondition DFT's relaxation (8 atoms): 7 s on 4 vCPUs (AMD EPYC).", "VASP, BEEF-vdW relaxation (8 atoms, 256 k-points, 3 steps): 91 s on 16 vCPUs (AMD EPYC).", "VASP, BEEF-vdW single point with band energies (8 atoms, 500 k-points, bands at 44 k-points): 67 s on 16 vCPUs (Intel Xeon).", "Together these used 8.1 vCPU-hours."]}}